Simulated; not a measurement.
{"formula": "MgCdMnCl6", "space_group": "P4_2nm", "property": "orbital make-up of the electronic states", "method": {"name": "r²SCAN+U (U = 1.7 eV on Mn), with Löwdin's projections of the states", "program": "our DFT code", "known_error": "In our tests on eleven compounds of Cr to Ni, VASP's U, which acts on other orbitals than our DFT code's, gave the d states 1 to 9 points more of the valence edge, in one made the lowest empty state another band's, and moved the d states' centre up by up to 0.4 eV and the anion's p down by up to 0.6 in the five where those were compared, while another choice of orbitals often changes a share by 10 to 60% of itself."}, "notes": ["Our DFT code projects the states on free atoms' orbitals, made orthogonal by Löwdin's method, and our own script averages over energy, so counts and shares are approximate.", "A shell's centre is the mean energy of the middle 80% of its filled states, over all its element's atoms, and its marks are the means around their 10% and 90% points. Its count includes its share of the bonds, so a formally empty shell has one too.", "In our tests against measurement (in arXiv:1505.05245 and arXiv:2007.11150), r²SCAN put the d states of Zn and Cd 1.6 to 3.2 eV too high.", "Energies are from the valence-band top, and states are counted down to −12 eV, or −17 for Cd 4d and Cl 3p. A shell may have gaps between its marks, so its centre is a mean and needn't be a level. Weight in a distant band can pull a mark far out, and the centre too.", "The U lowers the filled states of the shell that it acts on and raises the empty ones, so these figures depend on its size.", "The shares of the highest filled and the lowest empty state are means over any states that are degenerate with them. Those within 0.3 eV can differ, since a flatter band nearby can outweigh that state.", "The remaining notes are on the crystal's structure and ground state.", "In our tests on five chlorides and bromides, the gap in r²SCAN with a U was up to 1.5 eV too narrow.", "r²SCAN+U can choose the wrong magnetic order, or give one to a crystal that really has none."], "caution": "Some of these results are doubtful; see the notes after them.", "values": {"filled_shells": {"Cd 4d": {"electrons_per_atom": 10.0, "centre_eV": -7.04, "lower_mark_eV": -7.2, "upper_mark_eV": -6.5}, "Mn 3d": {"electrons_per_atom": 5.2, "centre_eV": -2.57, "lower_mark_eV": -3.9, "upper_mark_eV": -0.5}, "Cl 3p": {"electrons_per_atom": 5.7, "centre_eV": -2.02, "lower_mark_eV": -3.9, "upper_mark_eV": -0.7}}, "shares_within_0.3_eV_of_the_valence_band_top_percent": {"Cl 3p": 66, "Mn 3d": 31, "Cd 4d": 1, "the rest": 2}, "shares_within_0.3_eV_of_the_conduction_band_bottom_percent": {"Cl 3p": 11, "Mn 3d": 4, "the rest": 86}, "shares_of_the_highest_filled_state_percent": {"Cl 3p": 67, "Mn 3d": 30, "Cd 4d": 1, "the rest": 2}, "shares_of_the_lowest_empty_state_percent": {"Cl 3p": 7, "Mn 3d": 1, "the rest": 92}}, "structure": {"cell": {"a": 6.07, "c": 11.439}, "sites": [["Mg", "2a", 0, 0, 0], ["Cd", "2a", 0, 0, 0.3331], ["Mn", "2a", 0, 0, 0.6662], ["Cl", "4c", 0.1904, 0.1904, 0.8351], ["Cl", "4c", 0.1987, 0.1987, 0.1598], ["Cl", "4c", 0.202, 0.202, 0.5045]], "relaxed_in": "r²SCAN+U (U = 1.7 eV on Mn)", "starting_structure": "a calculated one from the Alexandria database"}, "ground_state": {"method": "r²SCAN+U", "program": "our DFT code", "energy_above_hull_meV_per_atom": 26, "magnetic_order": "antiferromagnetic"}, "notes_on_the_results": {"notes": ["The rest of the states lies in shells that aren't named, such as most elements' outer s, or in no orbital, as between the atoms. At the conduction-band bottom it is so large that the named shells are a poor description. Most metals' empty p shells aren't projected on, so their neighbours' counts and shares take in part of that weight."]}, "run_times": {"this_property": ["Our DFT code, r²SCAN+U single point with density of states (36 atoms, 36 k-points, 225-point k-mesh for the density of states, spin-polarised): 4.7 min on 16 vCPUs (AMD EPYC)."]}}